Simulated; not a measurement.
{"formula": "AlPO4", "space_group": "P2_1", "property": "second-order optical susceptibility", "method": {"name": "r²SCAN perturbation theory to third order, for the electrons at low frequency with the ions held", "program": "The DFT code, with our own scripts for the figures over directions", "known_error": "In our tests on 17 crystals with gaps over 1.5 eV in r²SCAN, a main entry was typically 15% from the one measured with infrared light and at worst 3 times it, in NaNO₂, and small entries were far rougher."}, "notes": ["The response has local fields but no excitons, and keeps r²SCAN's own gap, which is about 6.3 eV on its k-mesh, though a mesh can miss the band edges.", "d is half of χ⁽²⁾, in Voigt's notation with x along a, y along b and z normal to both. Symmetry, and Kleinman's at low frequency, gives the entries that aren't listed, and all change sign in the inverted crystal.", "A powder's d is Kurtz and Perry's root mean square over orientations, which ignores phase matching. The largest d is a size, without its sign.", "Miller's ratio is the powder's d over the cube of the mean linear susceptibility.", "A direction in square brackets is a lattice vector's.", "The remaining notes are on the crystal's structure and ground state.", "A real form can lie above another if it is made at high pressure or temperature. DFT can also misrank two forms, as r²SCAN puts rutile above anatase, and hcp Co above bcc.", "The gap in r²SCAN is typically 20 to 30% too narrow, by our tests."], "caution": "The crystal's structure or ground state is in some doubt; see the notes after the results.", "values": {"powder_d_pm_per_V": 0.16, "largest_d_with_pump_and_harmonic_polarised_alike_pm_per_V": 0.26, "light_polarised_for_that_d": "along [2 1 −1]", "d_pm_per_V": {"d16": 0.22, "d22": -0.14, "d14": -0.09, "d23": -0.02}, "refractive_indices_for_light_polarised": {"at θ = 72° from z and φ = 180° from x": 1.446, "at θ = 18° from z and φ = 0° from x": 1.447, "along b": 1.449}, "miller_ratio_pm_per_V": 0.122}, "measured": ["Measured on AlPO4 (P3121): refractive index 1.524 (powder, at 589 nm, in the basal plane, grain immersion in white light)."], "structure": {"cell": {"a": 5.091, "b": 8.316, "c": 4.984, "beta": 119.2}, "sites": [["Al", "2a", 0.1709, 0, 0.4251], ["P", "2a", 0.1738, 0.3741, 0.247], ["O", "2a", -0.0557, 0.3855, 0.9057], ["O", "2a", 0.0805, 0.482, 0.4346], ["O", "2a", 0.1923, 0.2005, 0.3494], ["O", "2a", 0.52, 0.9296, 0.7043]], "relaxed_in": "r²SCAN", "starting_structure": "a measured one from the Crystallography Open Database"}, "ground_state": {"method": "r²SCAN", "program": "dft", "energy_above_hull_meV_per_atom": 10, "magnetic_order": "none"}, "notes_on_the_results": {"notes": ["The remaining notes are on the crystal's structure and ground state.", "The crystal's relaxation moved far from the starting structure.", "The crystal lies 10 meV per atom above another structure of this formula, a measured one (COD 9010367) in space group P3_121."]}, "run_times": {"this_property": ["r²SCAN DFPT Raman tensors and χ⁽²⁾ with their ground state (12 atoms, 24 k-points, 75-point k-mesh for the density and further k-points of its own for the field's response): 77 s on 16 vCPUs (Intel Xeon)."]}}